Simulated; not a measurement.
{"formula": "CaO", "space_group": "P6_3/mmc", "property": "band gap", "method": {"name": "HSE06, without phonons or spin–orbit coupling, but for the values that name the coupling", "program": "dft", "known_error": "In our tests on four oxides of alkali or alkaline-earth metals to which it gave over 4 eV, HSE06 was 1.0 to 1.7 eV narrower than the measured band gap."}, "notes": ["In hindsight, the tests on four oxides probably overstate HSE06's error by about a fifth, since for Li₂O and CaO they set its indirect gap against a measured one that is probably direct. With its direct gaps for those two, HSE06 is about 0.8 to 1.35 eV too narrow."], "structure": {"cell": {"a": 3.358, "c": 45.159}, "sites": [["Ca", "2a", 0, 0, 0], ["Ca", "2c", "1/3", "2/3", 0.25], ["Ca", "4e", 0, 0, 0.1256], ["Ca", "4f", "1/3", "2/3", 0.0628], ["Ca", "4f", "1/3", "2/3", 0.6872], ["O", "4e", 0, 0, 0.218], ["O", "4f", "1/3", "2/3", 0.1564], ["O", "4f", "1/3", "2/3", 0.5308], ["O", "4f", "1/3", "2/3", 0.5948]], "relaxed_in": "r²SCAN", "starting_structure": "a guess, made by putting other elements into another crystal's structure, and relaxing or resizing it with learned potentials"}, "values": {"band_gap_eV": 5.09, "gap_type": "indirect", "valence_top_at": "Γ", "conduction_bottom_at": "M", "least_direct_gap_eV": 5.47, "least_direct_gap_at": "M", "band_gap_with_spin_orbit_eV": 5.09}, "measured": ["Measured on CaO (rock-salt, Fm-3m): band gap 7.09 eV.", "Measured on CaO (Fm-3m): band gap 6.9 eV (direct, from optical data).", "Measured on CaO (rocksalt, Fm-3m): band gap 6.9 eV.", "Measured on CaO (NaCl structure, Fm-3m): smallest direct gap 6.88 eV (2 K, at X).", "Measured on CaO (Fm-3m): smallest direct gap 7.08 eV (assigned to Γ though others put the least direct gap at X, at an unstated temperature)."], "ground_state": {"method": "r²SCAN", "program": "dft", "energy_above_hull_meV_per_atom": 54, "band_gap_eV": 3.98, "magnetic_order": "none"}, "notes_on_the_results": {"notes": ["Spin–orbit coupling doesn't change the gap in r²SCAN on this structure, and so is taken not to change HSE06's.", "The remaining notes are on the crystal's structure and ground state.", "The crystal's relaxation began in space group Cmcm with 32 atoms in the primitive cell, and ended within 0.03 Å of the higher symmetry of space group P6_3/mmc.", "The crystal lies 54 meV per atom above another structure of this formula, a measured one (COD 9006712) in space group Fm-3m."]}, "run_times": {"this_property": ["HSE06 single point with band energies (32 atoms, 36 k-points, bands at 3 k-points): 47 s on 32 vCPUs (AMD EPYC).", "r²SCAN+SOC single point with band energies (32 atoms, 49 k-points, with a search for the band edges over many further k-points): 42 s on 16 vCPUs (AMD EPYC).", "Together these used 36 vCPU-minutes.", "Of these, the runs added for a study of the band edges with spin–orbit coupling (methods run: r²SCAN+SOC) used 11 vCPU-minutes.", "A calculation may also rest on runs that weren't added for it."]}}